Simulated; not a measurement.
{"formula": "Co2Cr3O12", "space_group": "Pbcn", "property": "magnetic ground state among collinear orders", "method": {"name": "r²SCAN+U (U = 2.3 eV on Co and 1 eV on Cr)", "program": "dft", "known_error": "On oxides and halides with a U in our tests, it told rightly whether a magnet has a net moment or is an antiferromagnet in 158 of 184, missed measured ordered moments by 0.3 μB on average, and gave an order to 10 of 11 that really have none. Its competing phases and elements may have used any of our builds. Put on one zero, their energies agreed within 0.13 meV per atom in nine of ten, but about one magnetic run in fifty ended in another state."}, "notes": ["The moments are spins alone, and a site's is that within a sphere whose radius is about 0.4 of its atom's shortest bond.", "A label such as Cr1 counts that element's sites, in the structure's order.", "In our tests on oxides, the gap in r²SCAN with a U missed measured ones by 0.5 eV on average, and was about as often too wide as too narrow."], "caution": "Some of these results are doubtful; see the notes after them.", "structure": {"cell": {"a": 12.26, "b": 8.902, "c": 8.908}, "sites": [["Co", "8d", 0.1213, 0.2492, 0.04], ["Cr", "4c", 0, 0.5174, 0.25], ["Cr", "8d", 0.1473, 0.0906, 0.3817], ["O", "8d", 0.0262, 0.1572, 0.4112], ["O", "8d", 0.0523, 0.3797, 0.8814], ["O", "8d", 0.0964, 0.4071, 0.1806], ["O", "8d", 0.1463, 0.0973, 0.903], ["O", "8d", 0.1856, 0.1286, 0.2108], ["O", "8d", 0.2318, 0.1633, 0.5022]], "relaxed_in": "r²SCAN+U (U = 2.3 eV on Co and 1 eV on Cr)", "starting_structure": "a calculated one from the Alexandria database"}, "values": {"magnetic_order": "antiferromagnetic", "kind_of_order_is_decided_in_this_method": false, "net_moment_μB_per_formula_unit": 0.0, "site_moments_μB": {"Co": [2.95, -2.95], "Cr1": [0.04, -0.04], "O1": [0.09, -0.09], "O2": [0.08, -0.08], "O3": [0.13, -0.13], "O4": [0.17, -0.17], "O5": [0.06, -0.06], "O6": [0.03, -0.03]}, "list_of_orders": [{"order": "the ground state's order (spins opposed in none of the Co–Co pairs at 4.78 Å, none at 5.39 Å, none at 5.41 Å and all at 5.46 Å)", "energy_meV_per_magnetic_atom": -0.2}, {"order": "parallel spins", "energy_meV_per_magnetic_atom": 0}, {"order": "spins opposed in 1/4 of the Co–Co pairs at 4.78 Å, 1/4 at 5.39 Å, 1/4 at 5.41 Å and 3/4 at 5.46 Å", "energy_meV_per_magnetic_atom": 1.4}, {"order": "spins opposed in half of the Co–Co pairs at 4.78 Å, none at 5.39 Å, none at 5.41 Å and half at 5.46 Å", "energy_meV_per_magnetic_atom": 1.4}, {"order": "spins opposed in all of the Co–Co pairs at 4.78 Å, none at 5.39 Å, none at 5.41 Å and half at 5.46 Å", "energy_meV_per_magnetic_atom": 1.7}]}, "ground_state": {"method": "r²SCAN+U", "program": "dft", "energy_above_hull_meV_per_atom": 64}, "notes_on_the_results": {"notes": ["By their coarse meshes of k-points, the list's energies can be several meV off.", "The magnetic order is undecided, since the lowest states are too close to rank with confidence. One of them has a net moment of 8.0 μB per formula unit, and the values are for another. Spins are parallel out to 5.41 Å, and opposed in all of the Co–Co pairs at 5.46 Å and in none at 5.96 Å. The spins form (100) layers 3.0 to 3.2 Å apart, two up and two down.", "This is the lowest state found from 31 collinear starts. The list's distances and energies, per Co, are from rougher runs with fewer k-points, on the structure relaxed from parallel spins. With the full k-points, and relaxed only where that promised a gain, this state lies 0.2 meV per Co below parallel spins. Relaxing this order promised next to no gain, so its structure is the one to which the parallel start relaxed. The gap depends on the order: in r²SCAN+U and on the same k-points, another state, with a net moment of 8.0 μB per formula unit, has a gap that is 0.07 eV narrower. In the rougher runs, an opposed order at +1.7 meV per Co has a gap in r²SCAN+U that is 0.32 eV wider than parallel spins'. The list leaves out further states, from +1.5 up.", "The electrons with a U may settle in several states, and this is the lowest that a search found in this cell."]}}